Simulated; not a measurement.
{"formula": "Ca2SiSe4", "space_group": "Pnma", "property": "point defect", "of": {"defect": "Si on Se's site", "site": ["Se", "8d", 0.1702, 0.5399, 0.2606]}, "method": {"name": "HSE06 supercell at one k-point, with the atoms held where r²SCAN+rVV10 left them after a search in PBEsol, and corrected for its size", "program": "VASP 6.6.1, with our DFT code for the band gap and the permittivities, and pydefect 0.10.1 for the correction"}, "notes": ["Charges from +4 to −2 were calculated, in a supercell of 56 atoms whose images lie 10.7 Å apart. There, at one mean-value k-point, away from Γ, VASP relaxed 27 defect structures with PBEsol, and then, with r²SCAN+rVV10, the best at each charge that the defect held. A relaxation stops, often at its first step in the second functional, once it is predicted to gain under 4 meV more in the first or 8 meV in the second, and that gain is counted. One that runs out of steps may have up to 50 meV left. The size correction (after Kumagai and Oba) uses a static permittivity of 7.8 to 8.6 by axis. Of three sites it is on the one that is lowest at a charge of −2, by 0.17 and 0.19 eV in PBEsol. Its other charges were started only there, and on another site its levels may differ.", "The remaining notes are on the crystal's structure and ground state.", "The gap in r²SCAN+rVV10 is typically 20 to 30% too narrow, by our tests."], "caution": "Some of these results are doubtful; see the notes after them.", "structure": {"cell": {"a": 14.038, "b": 8.527, "c": 6.521}, "sites": [["Ca", "4a", 0, 0, 0], ["Ca", "4c", 0.2275, 0.25, 0.4767], ["Si", "4c", 0.4074, 0.25, 0.9005], ["Se", "4c", 0.0586, 0.25, 0.7297], ["Se", "4c", 0.4085, 0.25, 0.2464], ["Se", "8d", 0.1702, 0.5399, 0.2606]], "relaxed_in": "r²SCAN+rVV10", "starting_structure": "a calculated one from the Materials Project"}, "values": {"host_band_gap_eV": 3.46, "stable_charges": [4, 2, 1, 0, -1, -2], "further_charges_may_be_stable": true, "transition_levels": [{"charges": "+4/+2", "above_valence_band_eV": 0.49, "below_conduction_band_eV": 2.96}, {"charges": "+2/+1", "above_valence_band_eV": 1.08, "below_conduction_band_eV": 2.38}, {"charges": "+1/0", "above_valence_band_eV": 1.48, "below_conduction_band_eV": 1.98}, {"charges": "0/-1", "above_valence_band_eV": 2.42, "below_conduction_band_eV": 1.04}, {"charges": "-1/-2", "above_valence_band_eV": 3.16, "below_conduction_band_eV": 0.29}]}, "ground_state": {"method": "r²SCAN+rVV10", "program": "our DFT code", "energy_above_hull_meV_per_atom": 8, "magnetic_order": "none"}, "notes_on_the_results": {"notes": ["VASP then ran HSE06 on eight of the defect's structures and on the perfect cell, with the atoms held. Those are the states that were stable in r²SCAN or might become so, and the hybrid hasn't tested any other charge. The valence-band top is the perfect cell's highest level, moved by r²SCAN's step from its k-point to the true top, and the gap of 3.5 eV is HSE06's by our DFT code.", "As the Fermi level rises through the gap, the defect's charge goes from +4 to +2, then +1, then 0, then −1, then −2. (+4/+2) lies 0.49 eV above the valence-band top and 2.96 eV below the conduction-band bottom. It takes more than one electron at once (negative U), and there the charge +3 lies 0.27 eV higher. (+2/+1) lies 1.08 eV above the valence-band top and 2.38 eV below the conduction-band bottom. (+1/0) lies 1.48 eV above the valence-band top and 1.98 eV below the conduction-band bottom. (0/−1) lies 2.42 eV above the valence-band top and 1.04 eV below the conduction-band bottom. (−1/−2) lies 3.16 eV above the valence-band top and 0.29 eV below the conduction-band bottom.", "Counting from the valence-band top, the study from r²SCAN+rVV10's energies, in the same gap, has (+4/+2) at 0.43 eV; (+2/+1) at 0.91 eV; (+1/0) at 1.33 eV; (0/−1) at 2.34 eV; (−1/−2) at 3.03 eV.", "At a charge of −2, it has 1 Si at 2.21 Å and 3 Ca at 2.84 to 2.90 Å, where Se had 1 Si at 2.29 Å and 3 Ca at 2.95 Å. At a charge of −1, with one unpaired electron and 63% of the atoms' spin on one Si, it has 1 Si at 2.27 Å and 3 Ca at 2.92 to 2.95 Å, where Se had 1 Si at 2.29 Å and 3 Ca at 2.95 Å. At a charge of 0, with two unpaired electrons and 64% of the atoms' spin on one Si, it has 1 Si at 2.33 Å and 3 Ca at 2.98 to 3.15 Å, where Se had 1 Si at 2.29 Å and 3 Ca at 2.95 Å. At a charge of +1, with one unpaired electron and 66% of the atoms' spin on one Si, it has 1 Si at 2.31 Å, 1 Se at 2.46 Å and 1 Ca at 3.05 Å, where Se had 1 Si at 2.29 Å and 3 Ca at 2.95 Å (of which 2 Ca are now 3.37 to 3.54 Å away), and lies 0.8 Å off the site, and one Se atom has moved 0.7 Å towards the defect's site. At a charge of +2, it has 1 Si at 2.36 Å, 2 Se at 2.42 to 2.58 Å and 1 Ca at 3.01 Å, where Se had 1 Si at 2.29 Å and 3 Ca at 2.95 Å (of which 2 Ca are now 4.15 to 4.52 Å away), and lies 1.7 Å off the site.", "That near the conduction-band bottom, and at so high a charge, (−1/−2) may not lie in the gap at all, given the error of the correction for the cell's size.", "No charge more positive than +4 was calculated, though it may reach one, so a level may be missing. Each charge's spin was chosen at a k-point that splits degenerate levels, and in PBEsol unless another came close there, so a higher one may be the true one. Only the nearest neighbours are listed, so longer bonds may be left out.", "HSE06 often makes so wide a gap too narrow, by a few tenths of an eV or, in the widest, by over 2 eV, so levels may lie further from one edge or both than is given, and one just inside the true gap may be missed.", "The remaining notes are on the crystal's structure and ground state.", "Learned potentials relaxed some other structures of this formula and put them higher, and DFT didn't calculate them, so one may still be lower."], "on_the_method": {"known_error": "This sort of defect wasn't checked systematically, but donors' levels deeper than 0.1 eV were 0.3 eV from measured ones on average, and anion vacancies' 0.5 eV."}}, "run_times": {"this_property": ["Our DFT code, r²SCAN single point (28 atoms, 12 k-points): 21 s on 4 vCPUs (AMD EPYC).", "Our DFT code, r²SCAN single point (28 atoms, 48 k-points): 18 s on 16 vCPUs (AMD EPYC).", "Our DFT code, r²SCAN single point with band energies, 3 runs (28 atoms, 12 k-points): from 12 s (bands at 12 k-points) to 42 s (bands at 80 k-points) on 16 vCPUs (AMD EPYC), summing to 78 s.", "Our DFT code, HSE06 single point with band energies (28 atoms, 18 k-points, bands at 3 k-points): 4.7 min on 32 vCPUs (AMD EPYC).", "Our DFT code, r²SCAN single point with band energies (28 atoms, 30 k-points, bands at 4 k-points): 15 s on 16 vCPUs (AMD EPYC).", "Our DFT code, r²SCAN DFPT Γ-point phonons, permittivity and Born charges with their ground state (28 atoms, 24 k-points, further k-points of its own for the field's response): 3.1 min on 16 vCPUs (AMD EPYC).", "pydefect, finite-size charge corrections, 40 runs: 2 to 4 s each on 4 vCPUs (AMD EPYC), summing to 1.9 min.", "Its runs, timed or not, include those on the perfect crystal, and the semilocal search for the defect's structures."]}}